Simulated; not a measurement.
{"formula": "Mg14CrZn", "space_group": "Amm2", "property": "Bader charges", "method": {"name": "r²SCAN, with Bader's analysis of the density", "program": "our DFT code", "known_error": "In our tests on over 100 crystals, our DFT code's and VASP's mean charges of an element differed by 0.01 e in the median, and by about 0.3 e at most, in perchlorates, where our DFT code's match a calculation with all the electrons."}, "notes": ["A Bader charge is not an oxidation state: in a salt it's usually smaller, and in an alloy it also counts how the atoms share the space.", "Our own script averages the atoms' charges, and gives any maximum of the density on a bond between two like atoms of a non-metal or metalloid to those atoms.", "Electrons between the atoms, as in an electride, count as an atom's unless the density has a maximum there.", "The remaining notes are on the crystal's structure and ground state.", "r²SCAN puts the magnetic metals Cr, Fe and Co too low in energy beside many of their compounds, so one that has been made can seem unstable, most of all where that element is among its competing phases.", "r²SCAN can give a metal moments that are too large, or that the real one lacks, and can choose the wrong order."], "caution": "Some of these results are doubtful; see the notes after them.", "values": {"mean_charges_e": {"Mg": null, "Cr": -3.27, "Zn": -2.07}, "mean_basin_volumes_Å3": {"Mg": 13.1, "Cr": 51.3, "Zn": 37.3}, "electrons_outside_the_atoms_per_formula_unit": null}, "structure": {"cell": {"a": 10.092, "b": 6.252, "c": 10.834}, "sites": [["Mg", "2a", 0, 0, 0], ["Mg", "2a", 0, 0, 0.5007], ["Mg", "4c", 0.2513, 0, 0.1662], ["Mg", "4c", 0.2539, 0, 0.6666], ["Mg", "4d", 0, 0.2495, 0.7525], ["Mg", "4e", 0.5, 0.2482, 0.2469], ["Mg", "8f", 0.262, 0.2505, 0.9203], ["Cr", "2b", 0.5, 0, 0.0014], ["Zn", "2b", 0.5, 0, 0.5013]], "relaxed_in": "r²SCAN", "starting_structure": "a calculated one from the Alexandria database"}, "ground_state": {"method": "r²SCAN", "program": "our DFT code", "energy_above_hull_meV_per_atom": 51, "magnetic_order": "antiferromagnetic"}, "notes_on_the_results": {"notes": ["The density has maxima away from the nuclei, whose 7.16 electrons per formula unit belong to no atom.", "Some are so faint that a small change of the density could remove them. Mg has +0.89 e with them and about +0.38 without, so its charge is not settled.", "The basins leave out 21% of the cell, where the density is under 0.001 electrons per bohr³ or belongs to no atom.", "The remaining notes are on the crystal's structure and ground state.", "In its magnetic order, a distortion strains the crystal by up to 0.2%, which is averaged out in the structure that is given."]}, "run_times": {"this_property": ["Our DFT code, r²SCAN single point with Bader charges (32 atoms, 324 k-points, spin-polarised): 7.9 min on 16 vCPUs (Intel Xeon)."]}}